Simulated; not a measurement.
{"material": "amorphous SiO₂/largely crystalline HfO₂ with an oxide layer of 50% B and 50% Ra", "family": "dipole layers between amorphous silica and largely crystalline hafnia", "design": {"dopant": "Ra", "codopant": "B", "share": 50}, "added_cations_1e14_per_cm2": {"B": 3.63, "Ra": 3.63}, "method": "Learned potentials made this structure. NEP89 quenched the two films, and PET-MAD relaxed them, and then, with every mass set to 25 u, melted the middle of the stack at 5000 K, held it at 3200 K for 4.5 ps, cooled it to 1400 K in 9 ps and then to 100 K, and relaxed it. r²SCAN at 500 eV (PAW, Γ point, dipole correction) then relaxed it for up to 12 steps, towards 0.12 eV/Å. Atoms tagged 0 stayed where the potentials put them, and those tagged 2 moved as one body. The undoped stacks' and crystalline oxides' values were calculated beforehand in the DFT code, with the same PAW files. A threshold shift is the vacuum step of a blank, which is the same stack with a layer of HfO₂, less this stack's.", "check_against_measurements": "This method missed its check: for six elements, differences between mean shifts were 0.32 V off, where 0.25 was allowed and predicting no change gives 0.44. That supports a large change's direction, and not its size. The other quantities are unchecked. No measured shift was compared for B. No measured shift was compared for Ra.", "limits": "There is no silicon channel, gate metal or fixed charge, and the layer was put at the interface by hand. The potentials have no explicit long-range electrostatics. PET-MAD's energies favour large dipoles more than r²SCAN's do, so it probably exaggerates differences between layers. The slab's free faces can set its gap. The melt's height is fixed by an assumed volume for each oxide, which the added thickness mostly repeats.", "note": "This is one small glass. Its step scatters from glass to glass by 0.6 to 1.2 V, depending on the layer, so only the mean of many is a prediction. A state's shares are as the DFT code divides it among the atoms, and another division would give other shares.", "zero_of_the_shifts": "The blank only adds HfO₂ to HfO₂, which should shift nothing, yet its vacuum step lies 0.26 ± 0.05 V from that of the stack with no layer, for an unknown cause. So the zero of these shifts is unsure by about that much, and those from the blank were mostly more negative than the measured ones.", "threshold_shift_of_all_cells_V": {"mean": -0.933, "standard_error": 0.08, "cells": 128, "mean_from_the_stack_with_no_layer": -0.669}, "r2SCAN": {"vacuum_step_hafnia_less_silica_eV": -0.313, "slab_gap_eV": 4.078, "highest_filled_state_shares": {"O": 0.93, "Si": 0.0, "Hf": 0.01, "Ra": 0.03, "B": 0.03}, "lowest_empty_state_shares": {"O": 0.69, "Si": 0.18, "Hf": 0.04, "Ra": 0.07, "B": 0.03}, "threshold_shift_V": -1.364, "largest_force_left_eV_per_angstrom": 1.227, "dopants": {"B": {"effective_coordination_number": 2.69, "oxygen_bond_angstrom": 1.339, "share_of_its_oxygens_on_Si": 0.4, "share_of_its_oxygens_on_Hf": 0.3}, "Ra": {"effective_coordination_number": 5.01, "oxygen_bond_angstrom": 2.775, "share_of_its_oxygens_on_Si": 0.28, "share_of_its_oxygens_on_Hf": 0.61}}, "Si_O_Si_bridges": 45, "oxygens_on_one_Si": 6, "O_O_bonds": 0}, "structure_from_the_learned_potentials": {"cell_angstrom": [10.5, 10.5, 29.0], "elements": "O O O O Si O O Si Si Si O O Si O O O O Si Si O O O O O Si Si O Si O O O O O Si Si Si O Si Si Si Si O O O O O O Si O O O O O O O O O O Si Si Si O O Si O O Si O O O Si O O O Hf O O Hf O O O Hf O O Hf O Hf Hf O O O O Hf Hf Hf O O O Hf Hf O O O O O O O Hf Hf Hf Hf O O Hf Hf O O O O Hf O O Hf Hf O Hf O Hf O O O Hf O O O O O O Hf O O O O O Ra Ra O B B O O O O O Ra O O O Ra B B O", "tags": "010010111110011101101110100110101000000001110010011010100001000001101110212112121222212221121112211222222211111112221111121121121212121222221211111111111111111111", "positions_angstrom": [[6.782, 2.084, 7.325], [0.769, 6.449, 10.336], [2.41, 1.189, 8.122], [6.141, 0.869, 5.085], [2.449, 5.1, 13.23], [6.708, 7.78, 6.354], [5.414, 7.523, 12.16], [10.396, 0.902, 11.326], [10.282, 5.311, 9.65], [6.285, 8.84, 12.645], [1.259, 4.017, 13.0], [4.824, 8.987, 5.206], [7.979, 6.825, 6.772], [5.96, 4.974, 11.442], [4.526, 6.218, 9.752], [9.21, 4.436, 13.185], [10.348, 5.186, 8.007], [2.456, 0.401, 9.566], [8.286, 7.306, 9.634], [9.706, 1.882, 7.728], [1.357, 0.922, 10.634], [6.75, 7.343, 10.074], [8.787, 5.832, 10.023], [5.014, 4.557, 7.522], [5.272, 0.906, 10.966], [10.426, 5.354, 6.392], [1.465, 5.712, 5.94], [10.28, 3.757, 12.26], [2.159, 9.359, 9.154], [2.702, 5.34, 8.217], [10.468, 4.014, 10.617], [10.083, 3.88, 5.835], [10.2, 2.11, 12.354], [9.359, 0.531, 8.562], [7.016, 2.098, 5.712], [4.957, 0.007, 5.813], [5.346, 5.989, 5.264], [6.513, 0.741, 8.182], [1.21, 9.049, 7.845], [5.143, 7.518, 5.873], [9.977, 2.309, 6.181], [9.057, 8.516, 10.365], [7.604, 10.452, 14.807], [2.772, 5.506, 14.729], [9.336, 6.486, 5.896], [7.905, 10.429, 8.201], [3.826, 0.494, 10.413], [2.366, 6.455, 7.09], [0.948, 1.643, 5.846], [5.82, 9.059, 14.218], [6.185, 1.174, 9.685], [7.331, 5.355, 6.961], [10.404, 7.479, 12.367], [8.602, 1.874, 5.372], [4.135, 3.69, 9.926], [1.222, 7.476, 7.636], [6.362, 3.542, 5.312], [3.753, 7.246, 6.736], [2.174, 0.802, 6.526], [5.654, 6.493, 10.879], [5.979, 4.816, 6.242], [10.334, 9.829, 8.121], [5.356, 10.391, 7.411], [4.13, 4.898, 8.838], [1.809, 9.721, 6.498], [2.026, 6.442, 12.359], [4.77, 3.82, 11.429], [3.577, 0.885, 5.706], [9.331, 0.93, 10.118], [3.772, 4.366, 12.561], [9.369, 8.657, 11.932], [8.545, 7.534, 8.091], [7.636, 5.455, 22.088], [9.258, 3.986, 19.639], [2.384, 6.574, 22.385], [3.928, 6.912, 18.227], [9.364, 9.324, 19.938], [9.386, 1.322, 22.386], [9.445, 6.822, 20.222], [7.634, 7.981, 21.896], [4.03, 4.4, 18.227], [4.134, 3.99, 23.485], [4.126, 2.734, 21.902], [5.884, 7.946, 23.848], [2.384, 1.325, 22.386], [7.684, 6.63, 18.35], [5.886, 6.572, 22.38], [4.133, 9.239, 23.483], [2.387, 5.14, 23.915], [0.809, 4.306, 18.185], [9.434, 1.512, 20.199], [0.631, 7.98, 21.899], [7.656, 8.166, 19.741], [2.362, 0.258, 18.498], [4.166, 2.889, 19.684], [5.887, 5.138, 23.908], [0.632, 2.731, 21.904], [2.468, 0.294, 16.276], [5.875, 0.175, 18.348], [5.885, 1.323, 22.385], [9.385, 2.695, 23.856], [2.382, 7.947, 23.854], [5.884, 10.387, 23.911], [2.385, 10.389, 23.912], [4.134, 0.208, 22.093], [7.634, 2.731, 21.901], [5.841, 1.605, 20.23], [9.588, 5.588, 18.459], [7.649, 2.704, 19.809], [0.642, 2.896, 19.748], [4.108, 8.265, 19.807], [3.689, 2.1, 15.019], [6.273, 4.018, 19.2], [0.634, 9.236, 23.483], [7.635, 9.235, 23.482], [9.385, 10.385, 23.913], [4.193, 1.565, 18.191], [0.67, 9.563, 18.163], [5.785, 6.823, 20.148], [9.418, 0.229, 18.384], [2.384, 6.831, 20.29], [7.635, 0.206, 22.094], [2.38, 5.494, 18.77], [5.71, 5.749, 18.308], [9.384, 7.944, 23.851], [0.622, 8.241, 19.772], [2.399, 4.048, 20.148], [7.636, 3.989, 23.481], [7.655, 9.402, 18.064], [9.384, 5.138, 23.91], [4.059, 9.537, 18.185], [0.635, 3.987, 23.488], [2.36, 9.369, 20.043], [5.884, 2.698, 23.853], [9.368, 0.431, 16.33], [0.635, 0.204, 22.093], [0.637, 5.453, 22.094], [2.383, 2.698, 23.858], [9.387, 6.572, 22.381], [4.126, 7.983, 21.899], [5.903, 9.357, 19.918], [4.134, 5.457, 22.094], [7.592, 1.462, 18.252], [0.746, 6.832, 18.252], [10.488, 3.26, 15.587], [5.91, 3.557, 15.113], [8.067, 2.214, 15.406], [6.359, 10.034, 15.138], [3.147, 1.195, 15.673], [5.266, 2.312, 11.833], [5.688, 10.343, 16.243], [9.155, 5.232, 16.585], [10.095, 10.061, 12.209], [0.649, 1.591, 18.233], [3.646, 7.78, 15.713], [7.902, 8.498, 12.69], [2.431, 1.567, 20.15], [5.91, 10.196, 11.853], [8.171, 7.349, 15.685], [0.898, 6.787, 11.663], [8.354, 0.919, 15.565], [5.885, 6.026, 16.335]]}, "structure_after_r2SCAN": {"cell_angstrom": [10.5, 10.5, 29.0], "elements": "O O O O Si O O Si Si Si O O Si O O O O Si Si O O O O O Si Si O Si O O O O O Si Si Si O Si Si Si Si O O O O O O Si O O O O O O O O O O Si Si Si O O Si O O Si O O O Si O O O Hf O O Hf O O O Hf O O Hf O Hf Hf O O O O Hf Hf Hf O O O Hf Hf O O O O O O O Hf Hf Hf Hf O O Hf Hf O O O O Hf O O Hf Hf O Hf O Hf O O O Hf O O O O O O Hf O O O O O Ra Ra O B B O O O O O Ra O O O Ra B B O", "tags": "010010111110011101101110100110101000000001110010011010100001000001101110212112121222212221121112211222222211111112221111121121121212121222221211111111111111111111", "positions_angstrom": [[6.782, 2.084, 7.325], [0.804, 6.334, 10.394], [2.41, 1.189, 8.122], [6.141, 0.869, 5.085], [2.475, 4.929, 13.228], [6.708, 7.78, 6.354], [5.393, 7.484, 12.066], [10.386, 0.87, 11.31], [10.307, 5.252, 9.647], [6.331, 8.748, 12.556], [1.391, 3.808, 12.795], [4.824, 8.987, 5.206], [7.979, 6.825, 6.772], [6.032, 4.951, 11.326], [4.567, 6.238, 9.677], [9.387, 4.598, 12.906], [10.348, 5.186, 8.007], [2.466, 0.391, 9.566], [8.353, 7.275, 9.632], [9.706, 1.882, 7.728], [1.346, 0.907, 10.61], [6.812, 7.343, 10.044], [8.817, 5.788, 10.01], [5.014, 4.557, 7.522], [5.284, 0.882, 10.981], [10.426, 5.354, 6.392], [1.465, 5.712, 5.94], [10.391, 3.695, 12.13], [2.175, 9.351, 9.14], [2.702, 5.34, 8.217], [10.508, 3.88, 10.474], [10.083, 3.88, 5.835], [10.168, 2.086, 12.312], [9.359, 0.531, 8.562], [7.016, 2.098, 5.712], [4.957, 0.007, 5.813], [5.346, 5.989, 5.264], [6.513, 0.741, 8.182], [1.21, 9.049, 7.845], [5.143, 7.518, 5.873], [9.977, 2.309, 6.181], [9.235, 8.453, 10.287], [8.104, 9.685, 14.786], [2.692, 5.195, 14.752], [9.336, 6.486, 5.896], [7.905, 10.429, 8.201], [3.828, 0.492, 10.423], [2.366, 6.455, 7.09], [0.948, 1.643, 5.846], [6.008, 8.825, 14.152], [6.18, 1.148, 9.684], [7.331, 5.355, 6.961], [10.451, 7.45, 12.388], [8.602, 1.874, 5.372], [4.135, 3.702, 9.934], [1.222, 7.476, 7.636], [6.362, 3.542, 5.312], [3.753, 7.246, 6.736], [2.174, 0.802, 6.526], [5.697, 6.47, 10.806], [5.979, 4.816, 6.242], [10.334, 9.829, 8.121], [5.356, 10.391, 7.411], [4.13, 4.898, 8.838], [1.809, 9.721, 6.498], [2.01, 6.321, 12.452], [4.831, 3.817, 11.423], [3.577, 0.885, 5.706], [9.311, 0.904, 10.115], [3.878, 4.402, 12.559], [9.436, 8.612, 11.872], [8.545, 7.534, 8.091], [8.195, 4.817, 21.754], [9.8, 3.403, 19.31], [2.943, 5.936, 22.051], [4.513, 6.313, 17.892], [9.915, 8.693, 19.611], [9.945, 0.684, 22.052], [9.997, 6.2, 19.894], [8.193, 7.343, 21.562], [4.579, 3.782, 17.843], [4.693, 3.352, 23.151], [4.685, 2.096, 21.568], [6.444, 7.308, 23.514], [2.943, 0.687, 22.052], [8.223, 6.052, 17.984], [6.446, 5.934, 22.046], [4.693, 8.601, 23.149], [2.946, 4.502, 23.581], [1.349, 3.7, 17.882], [9.988, 0.907, 19.87], [1.19, 7.342, 21.565], [8.198, 7.54, 19.403], [2.926, -0.35, 18.246], [4.733, 2.335, 19.362], [6.447, 4.5, 23.574], [1.192, 2.093, 21.57], [3.006, -0.467, 15.992], [6.444, -0.389, 18.154], [6.445, 0.685, 22.051], [9.944, 2.057, 23.522], [2.941, 7.309, 23.52], [6.444, 9.749, 23.577], [2.945, 9.751, 23.578], [4.693, -0.43, 21.759], [8.193, 2.092, 21.567], [6.41, 0.976, 19.896], [10.12, 4.985, 18.086], [8.221, 2.155, 19.488], [1.206, 2.295, 19.423], [4.684, 7.636, 19.491], [3.76, 1.516, 14.624], [6.744, 3.416, 18.96], [1.194, 8.598, 23.149], [8.194, 8.597, 23.148], [9.945, 9.747, 23.579], [4.681, 1.005, 17.913], [1.228, 8.98, 17.895], [6.35, 6.2, 19.833], [9.953, -0.384, 18.086], [2.942, 6.192, 19.949], [8.195, -0.432, 21.76], [2.933, 4.884, 18.396], [6.263, 5.145, 17.954], [9.943, 7.306, 23.517], [1.172, 7.606, 19.446], [2.975, 3.443, 19.794], [8.196, 3.351, 23.147], [8.152, 8.905, 17.822], [9.943, 4.5, 23.576], [4.655, 8.958, 17.896], [1.195, 3.349, 23.154], [2.93, 8.734, 19.735], [6.443, 2.06, 23.519], [10.002, -0.142, 16.04], [1.195, -0.434, 21.759], [1.196, 4.815, 21.76], [2.943, 2.06, 23.524], [9.946, 5.934, 22.047], [4.685, 7.345, 21.565], [6.449, 8.728, 19.674], [4.693, 4.819, 21.76], [8.163, 0.95, 17.928], [1.294, 6.237, 17.904], [11.117, 2.478, 15.413], [6.242, 2.587, 15.304], [8.591, 1.487, 14.997], [6.808, 9.602, 15.055], [3.473, 0.514, 15.326], [5.308, 2.299, 11.814], [6.193, 10.205, 16.046], [9.645, 4.431, 16.298], [10.136, 10.019, 12.184], [1.235, 1.007, 17.903], [3.913, 7.393, 15.56], [7.921, 8.387, 12.448], [2.943, 0.946, 19.868], [5.912, 10.163, 11.869], [8.624, 6.248, 14.871], [0.913, 6.68, 11.726], [8.916, 0.237, 15.301], [6.412, 5.211, 16.002]]}, "run_times": ["melt and quench of 2 cells with the learned potential PET-MAD, 64 runs (162 atoms): 3,363 to 5,382 s each on 4 vCPUs (AMD EPYC).", "r²SCAN relaxation, 128 runs (162 atoms): 277 to 1,927 s each on 16 vCPUs (AMD EPYC, Intel Xeon).", "HSE06 single point, 4 runs (162 atoms): 402 to 919 s each on 16 vCPUs (AMD EPYC, Intel Xeon)."]}